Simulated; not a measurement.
{"formula": "Ba2Mg3AgBi4", "space_group": "P-4m2", "property": "relaxed structure and formation energy", "method": {"name": "r²SCAN+rVV10", "program": "our DFT code"}, "notes": ["A learned potential took the relaxation's first steps, and DFT finished it. No distortion of lower symmetry was looked for, except any that an order of spins or orbitals brings, so the crystal may be unstable against one.", "The hull is built from a list of measured and predicted phases of these elements, in the same method. Most of those were relaxed by a learned potential and then loosely by DFT, which in a few left the potential's cell as it was.", "In our tests the cohesive energies of 22 transition metals missed by 0.4 eV per atom on average, and a compound carries its elements' errors in proportion.", "Without spin–orbit coupling, which lowers free atoms of Tl, Pb, Bi and Po, the cohesive energy is too high.", "The states at the Fermi level are averaged over about 0.1 eV.", "A label such as Mg1 counts that element's sites, in the structure's order.", "The formation energy is relative to bcc Ba, hcp Mg, fcc Ag and rhombohedral Bi.", "Our list of phases has no other structure of this formula, so none was compared."], "caution": "Some of these results are doubtful; see the notes after them.", "structure": {"cell": {"a": 5.318, "c": 10.922}, "sites": [["Ba", "2g", 0, 0.5, 0.2504], ["Mg", "1a", 0, 0, 0], ["Mg", "2g", 0, 0.5, 0.6144], ["Ag", "1b", 0.5, 0.5, 0], ["Bi", "1c", 0.5, 0.5, 0.5], ["Bi", "1d", 0, 0, 0.5], ["Bi", "2g", 0, 0.5, 0.8754]], "relaxed_in": "r²SCAN+rVV10", "before_relaxation": {"source": "a calculated one from the Alexandria database", "space_group": "P-4m2", "cell": {"a": 5.366, "c": 11.213}, "sites": [["Ba", "2g", 0, 0.5, 0.2491], ["Mg", "1a", 0, 0, 0], ["Mg", "2g", 0, 0.5, 0.6171], ["Ag", "1b", 0.5, 0.5, 0], ["Bi", "1c", 0.5, 0.5, 0.5], ["Bi", "1d", 0, 0, 0.5], ["Bi", "2g", 0, 0.5, 0.8746]]}}, "values": {"formation_energy_eV_per_atom": -0.594, "energy_above_hull_meV_per_atom": 129, "cohesive_energy_eV_per_atom": 2.92, "band_gap_eV": 0.0, "states_at_fermi_level_per_eV_per_atom": 0.23, "unenhanced_sommerfeld_coefficient_mJ_per_K2_per_mol_of_atoms": 0.55, "density_g_per_cm3": 6.94, "volume_Å3_per_atom": 30.89, "magnetic_order": "none", "formation_energy_with_spin_orbit_eV_per_atom": -0.575, "band_gap_with_spin_orbit_eV": 0.0, "states_at_fermi_level_with_spin_orbit_per_eV_per_atom": 0.23, "dimensions_of_bonding": 3, "is_polar": false, "nearest_neighbours_Å": {"Mg–Bi": 2.85, "Ag–Bi": 2.99, "Ba–Bi": 3.81}, "neighbours": {"Ba": "9 Bi (4 at 3.81, 4 at 4.00 and 1 at 4.10 Å), 7 Mg (2 at 3.81, 1 at 3.98 and 4 at 4.04 Å) and 2 Ag at 3.81 Å", "Mg1": "4 Bi at 2.99 Å, 4 Ag at 3.76 Å and 4 Ba at 3.81 Å", "Mg2": "5 Bi (1 at 2.85 and 4 at 2.94 Å) and 5 Ba (1 at 3.98 and 4 at 4.04 Å)", "Ag": "4 Bi at 2.99 Å, 4 Mg at 3.76 Å and 4 Ba at 3.81 Å", "Bi1 and Bi2": "4 Mg at 2.94 Å, 4 Bi at 3.76 Å and 4 Ba at 3.81 Å", "Bi3": "3 Mg (1 at 2.85 and 2 at 2.99 Å), 2 Ag at 2.99 Å and 5 Ba (4 at 4.00 and 1 at 4.10 Å)"}, "lowest_mixture_of_other_formulas": [{"formula": "BaMg2Bi2", "space_group": "P-3m1", "share_of_atoms": 0.5, "formation_energy_eV_per_atom": -0.792, "structure_is_from": "the Materials Project"}, {"formula": "BaMgBi2", "space_group": "Imm2", "share_of_atoms": 0.4, "formation_energy_eV_per_atom": -0.819, "structure_is_from": "our own calculations"}, {"formula": "Ag", "share_of_atoms": 0.1}], "energy_above_that_mixture_meV_per_atom": 129}, "notes_on_the_results": {"notes": ["The values with spin–orbit coupling rest on a further run, with no atom moved. All the others leave it out. In our tests on six compounds, our DFT code and VASP differed by 0.01 eV per atom on average in the coupling's effect on the formation energy. The coupling's change in the states at the Fermi level is only rough, above all near a band's edge, since its tetrahedra aren't corrected for the bands' curvature.", "In a separate calculation of its elastic constants at 0 K, a strain lowered the structure's energy, so it came out mechanically unstable. These values are for it undistorted.", "No moments survive from a start with parallel spins."], "on_the_method": {"known_error": "On compounds with a large volume per atom in our tests, it missed measured formation enthalpies by 0.06 eV per atom and volumes by 1.7% on average. Its competing phases and elements may have used any of our builds. Put on one zero, their energies agreed within 0.13 meV per atom in nine of ten, but about one magnetic run in fifty ended in another state."}}, "run_times": {"relaxation_and_ground_state": ["The learned potential PET-MAD, first guess at the structure, which DFT may not use (10 atoms): 11 s on 4 vCPUs (Intel Xeon).", "Our DFT code, r²SCAN+rVV10 single point, 4 runs (10 atoms): from 24 s (100 k-points, light settings) to 54 s (294 k-points) on 4 vCPUs (Intel Xeon), summing to 2.9 min.", "Our DFT code, r²SCAN+rVV10 relaxation (10 atoms, 128 k-points, 5 steps): 12 s on 16 vCPUs (AMD EPYC).", "Our DFT code, r²SCAN+rVV10 single point with band energies (10 atoms, 144 k-points, bands at 91 k-points): 10 s on 16 vCPUs (AMD EPYC).", "Our DFT code, r²SCAN+rVV10 single point with density of states (10 atoms, 64 k-points, 512-point k-mesh for the density of states): 16 s on 16 vCPUs (Intel Xeon).", "Our DFT code, r²SCAN+rVV10+SOC single point with density of states (10 atoms, 64 k-points, 512-point k-mesh for the density of states): 37 s on 16 vCPUs (Intel Xeon).", "Together these used 32 vCPU-minutes."]}}